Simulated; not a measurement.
{"formula": "Na2SiO3", "space_group": "Cmc2_1", "property": "relaxed structure and ground state", "method": {"name": "r²SCANh", "program": "dft", "in_general": "The crystal is relaxed with density functional theory in a plane-wave PAW code, using r²SCANh, a hybrid of r²SCAN with a tenth of exact exchange, with spin. DFT starts from a learned potential's guess (PET-MAD or PET-OMat) where that lies near the starting structure, and from the starting structure too where the guess goes far. A few collinear magnetic orders are tried wherever a moment survives, and the relaxation keeps the starting symmetry unless such an order lowers it. All this is at 0 K, for perfectly ordered crystals, without zero-point energy, spin–orbit coupling, a Hubbard U or long-range dispersion forces. Here r²SCAN relaxes each crystal first and searches its magnetic orders. r²SCANh then relaxes it again on a coarser k-mesh, and its energy is corrected to the usual mesh by the change that r²SCAN shows between the two. That leaves an error of about 2 meV per atom in an insulator, and up to 20 in a metal. Where both functionals give a crystal no moments and a gap of over 0.15 eV, and r²SCAN shows that the coarser mesh displaces its structure, that is corrected in the same way."}, "values": {"volume_Å3_per_atom": 12.65, "density_g_per_cm3": 2.67, "formation_energy_eV_per_atom": -2.57, "band_gap_eV": 5.54, "least_direct_gap_eV": 5.84, "magnetic_order": "none"}, "structure": {"cell": {"a": 10.492, "b": 6.051, "c": 4.782}, "sites": [["Na", "8b", 0.1656, 0.1614, 0], ["Si", "4a", 0, 0.342, 0.4608], ["O", "4a", 0, 0.414, 0.1222], ["O", "8b", 0.1297, 0.2117, 0.5177]], "relaxed_in": "r²SCANh", "starting_structure": "a measured one from the Crystallography Open Database", "before_relaxation": {"space_group": "Cmc2_1", "cell": {"a": 10.43, "b": 6.02, "c": 4.81}, "sites": [["Na", "8b", 0.166, 0.161, 0], ["Si", "4a", 0, 0.334, 0.437], ["O", "4a", 0, 0.423, 0.105], ["O", "8b", 0.13, 0.214, 0.5]]}}, "measured": ["Measured at an unlisted temperature: a = 10.430 Å, b = 6.020 Å and c = 4.810 Å (Grund and Pizy, Acta Crystallographica 5, 837, 1952; COD 2310858). The relaxed volume is 0.5% larger. In the measured cell, the relaxed fractional coordinates put every atom within 0.08 Å of its measured place."], "notes_on_the_results": {"notes": ["Relaxed Na₂SiO₃: space group Cmc2_1, 12 atoms in the primitive cell, 12.65 Å³ per atom, 2.67 g/cm³", "Neighbours: Na has 5 O at 2.28 to 2.52 Å [distorted NaO₅ trigonal bipyramid]. Si has 4 O (2 at 1.60, 1 at 1.67 and 1 at 1.68 Å) [SiO₄ tetrahedron, angles 103 to 117°]. O1 has 2 Si at 1.67 and 1.68 Å (133° apart) and 2 Na at 2.39 Å. O2 has 1 Si at 1.60 Å and 4 Na at 2.28 to 2.52 Å. The shortest Na–Si distance is 3.01 Å, Si–Si 3.06 Å and Na–Na 3.09 Å.", "Formation energy: −2.570 eV per atom, from bcc Na (space group Im-3m), Si (space group Fd-3m) and O₂ molecules.", "Magnetism: no moments.", "r²SCAN had relaxed the crystal to 12.74 Å³ per atom.", "Band gap (r²SCANh): 5.54 eV, indirect, from the zone-boundary point k = (0, 0, 0.5) to Γ. The least direct gap is 5.84 eV, at Γ. On this structure r²SCAN's gap is 4.68 eV, and its least direct gap is 4.97 eV. Here k is in the reciprocal axes of the conventional cell."]}, "run_times": {"this_calculation": ["r²SCAN single point, 4 runs (12 atoms): from 7 s to 19 s (both of those: 252 k-points) on 4 vCPUs, summing to 46 s.", "r²SCAN relaxation (12 atoms, 72 k-points, 5 steps): 14 s on 4 vCPUs (Intel Xeon 6975P-C).", "r²SCANh relaxation (12 atoms, 32 k-points, 5 steps): 52 s on 16 vCPUs (Intel Xeon).", "r²SCAN single point with band energies, 2 runs (12 atoms, 72 k-points): 7 s (bands at 8 k-points) and 16 s (bands at 85 k-points) on 4 vCPUs (Intel Xeon).", "r²SCANh single point with band energies (12 atoms, 36 k-points, bands at 1 k-point): 21 s on 16 vCPUs (Intel Xeon).", "Together these used 25 vCPU-minutes."]}}